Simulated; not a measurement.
{"formula": "KBiCd2F8", "space_group": "Pmmm", "property": "relaxed structure and formation energy", "method": {"name": "r²SCAN", "program": "dft", "known_error": "On oxides and halides in our tests, it missed measured formation enthalpies by 0.07 eV per atom and volumes by 1% on average. Its competing phases and elements may have used any of our builds. Put on one zero, their energies agreed within 0.13 meV per atom in nine of ten, but about one magnetic run in fifty ended in another state."}, "notes": ["A learned potential took the relaxation's first steps, and DFT finished it. No distortion of lower symmetry was looked for, except any that an order of spins or orbitals brings, so the crystal may be unstable against one.", "The values with spin–orbit coupling rest on a further run, with no atom moved. All the others leave it out. In our tests on four compounds of Pb, formation energies lay 0.12 eV per atom below measured enthalpies on average without the coupling, and 0.03 below with it.", "The hull is built from a list of measured and predicted phases of these elements, in the same method. Most of those were relaxed by a learned potential and then loosely by DFT, which in a few left the potential's cell as it was.", "Without spin–orbit coupling, which lowers free atoms of Tl, Pb, Bi and Po, the cohesive energy is too high.", "A label such as F1 counts that element's sites, in the structure's order.", "The formation energy is relative to bcc K, rhombohedral Bi, hcp Cd and F₂ molecules.", "Our list of phases has no other structure of this formula, so none was compared.", "Without spin–orbit coupling, the gap in r²SCAN of a compound of Pb, Bi or Po can be far wider than the real one, as it is in PbTe and Bi₂Te₃.", "With spin–orbit coupling a gap in r²SCAN is usually too narrow, so it needn't be nearer the real one than the gap without."], "values": {"formation_energy_eV_per_atom": -2.586, "energy_above_hull_meV_per_atom": 60, "cohesive_energy_eV_per_atom": 3.61, "band_gap_eV": 4.53, "gap_is_direct": false, "least_direct_gap_eV": 4.8, "density_g_per_cm3": 5.91, "volume_Å3_per_atom": 14.62, "magnetic_order": "none", "formation_energy_with_spin_orbit_eV_per_atom": -2.533, "band_gap_with_spin_orbit_eV": 4.24, "least_direct_gap_with_spin_orbit_eV": 4.51, "dimensions_of_bonding": 3, "is_polar": false, "nearest_neighbours_Å": {"Cd–F": 2.23, "Bi–F": 2.32, "K–F": 2.53}, "neighbours": {"K": "8 F (4 at 2.53 and 4 at 2.63 Å) [KF₈ cube]", "Bi": "8 F (4 at 2.32 and 4 at 2.42 Å) [BiF₈ cube]", "Cd": "8 F (2 at 2.23, 4 at 2.40 and 2 at 2.52 Å) [CdF₈ cube]", "F1": "2 Cd at 2.23 Å (111° apart) and 2 K at 2.53 Å", "F2": "2 Bi at 2.42 Å and 2 Cd at 2.52 Å", "F3": "1 Bi at 2.32 Å, 2 Cd at 2.40 Å and 1 K at 2.63 Å"}, "shortest_distances_of_other_pairs_Å": {"Cd–Cd": 3.67, "K–Bi": 3.9, "K–Cd": 3.92, "K–K": 3.98, "Bi–Bi": 3.98}, "lowest_mixture_of_other_formulas": [{"formula": "CdF2", "space_group": "Fm-3m", "share_of_atoms": 0.5, "formation_energy_eV_per_atom": -2.495, "structure_is_from": "the Materials Project"}, {"formula": "KBiF4", "space_group": "Pnma", "share_of_atoms": 0.5, "formation_energy_eV_per_atom": -2.795, "structure_is_by_analogy": true}], "energy_above_that_mixture_meV_per_atom": 60}, "structure": {"cell": {"a": 3.977, "b": 5.659, "c": 7.794}, "sites": [["K", "1a", 0, 0, 0], ["Bi", "1c", 0, 0, 0.5], ["Cd", "2t", 0.5, 0.5, 0.2357], ["F", "2o", 0.5, 0.2756, 0], ["F", "2p", 0.5, 0.2433, 0.5], ["F", "4u", 0, 0.2681, 0.2749]], "relaxed_in": "r²SCAN", "before_relaxation": {"source": "a calculated one from the Alexandria database", "space_group": "Pmmm", "cell": {"a": 4.041, "b": 5.739, "c": 7.936}, "sites": [["K", "1a", 0, 0, 0], ["Bi", "1c", 0, 0, 0.5], ["Cd", "2t", 0.5, 0.5, 0.2345], ["F", "2o", 0.5, 0.2745, 0], ["F", "2p", 0.5, 0.2381, 0.5], ["F", "4u", 0, 0.2662, 0.277]]}}, "notes_on_the_results": {"notes": ["Through its 8 F, Bi shares edges with 2 Bi and 8 Cd. Through its 8 F, Cd shares edges with 4 Bi and 4 Cd. That count leaves out K.", "No moments survive from a start with parallel spins.", "The band gap is indirect, from the zone-boundary point k = (0.5, 0.5, 0) to the zone-boundary point k = (0, 0.5, 0). The least direct gap lies at the zone-boundary point k = (0, 0.5, 0). Here k is in the reciprocal axes of the conventional cell."]}, "run_times": {"relaxation_and_ground_state": ["The learned potential PET-MAD, first guess at the structure, which DFT may not use (12 atoms): 9 s on 4 vCPUs (AMD EPYC).", "r²SCAN single point, 3 runs (12 atoms): from 8 s (36 k-points) to 16 s (210 k-points) on 4 vCPUs (Intel Xeon), summing to 38 s.", "r²SCAN relaxation (12 atoms, 48 k-points, 6 steps): 20 s on 4 vCPUs (Intel Xeon).", "r²SCAN single point with band energies, 3 runs (12 atoms, 48 k-points): from 11 s (bands at 7 k-points) to 24 s (bands at 88 k-points) on 4 vCPUs (Intel Xeon), summing to 48 s.", "r²SCAN+SOC single point with band energies, 2 runs (12 atoms, 36 k-points): 7 s (with a search for the band edges over many further k-points) and 11 s (bands at 12 k-points) on 16 vCPUs (Intel Xeon).", "Together these used 12 vCPU-minutes."]}}